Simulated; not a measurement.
{"formula": "TlPuSbO6", "space_group": "Cm", "property": "magnetic ground state among collinear orders", "method": {"name": "r²SCAN", "program": "dft", "known_error": "On compounds of Ce, Yb and the actinides in our tests, it told rightly whether a magnet has a net moment or is an antiferromagnet in 29 of 41, and gave moments to 30 of 43 that have no magnetic order."}, "notes": ["The moments are spins alone, and a site's is that within a sphere whose radius is about 0.4 of its atom's shortest bond.", "A label such as Pu1 counts that element's sites, in the structure's order.", "The values with spin–orbit coupling rest on a further run, with no atom moved and the spins started along c. All the others leave it out. A small change in an actinide's spin doesn't show that the coupling matters little.", "A partly filled 5f shell has several states in r²SCAN, and a calculation can end in one that is up to 0.1 eV per atom above the lowest, with another gap and another ranking of the magnetic orders. An order of the 5f electrons can distort a crystal far more here than it really does: in our tests it strained a cubic one by 3.5%.", "The moments on plutonium are the spins alone, without the orbital moment, which opposes the spin and is usually as large or larger. The real moments on plutonium, and their order, may be quite different, or they may vanish.", "r²SCAN puts the filled 5f levels of plutonium too high and the empty ones too low, so the real gap may be much wider than r²SCAN's, as it was by 1.5 to 2 eV in our tests of three dioxides.", "With spin–orbit coupling a gap in r²SCAN is usually too narrow, so it needn't be nearer the real one than the gap without."], "caution": "Some of these results are doubtful; see the notes after them.", "values": {"magnetic_order": "ferromagnetic", "kind_of_order_is_decided_in_this_method": false, "net_moment_μB_per_formula_unit": 2.0, "magnetisation_T": 0.15, "site_moments_μB": {"Pu1": 1.95, "Pu2": 1.91, "O2": -0.11, "O3": -0.12, "O5": -0.09, "O8": -0.09, "O6": -0.04, "O7": -0.04}, "with_spin_orbit": {"sizes_of_spin_moments_μB": {"Pu": 1.77}, "net_spin_moment_μB_per_formula_unit": 1.89}, "without_it_on_the_same_k_points": {"sizes_of_spin_moments_μB": {"Pu": 1.93}, "net_spin_moment_μB_per_formula_unit": 2.0}, "list_of_orders": [{"order": "parallel spins", "energy_meV_per_magnetic_atom": 0}, {"order": "spins opposed in none of the Pu1–Pu2 pairs at 3.93 Å, none at 3.95 Å and half at 6.49 Å", "energy_meV_per_magnetic_atom": 0.9}, {"order": "spins opposed in none of the Pu1–Pu2 pairs at 3.93 Å, none at 3.95 Å and all at 6.49 Å", "energy_meV_per_magnetic_atom": 1.2}, {"order": "spins opposed in all of the Pu1–Pu2 pairs at 3.93 Å, none at 3.95 Å and half at 6.49 Å", "energy_meV_per_magnetic_atom": 3.1}, {"order": "spins opposed in all of the Pu1–Pu2 pairs at 3.93 Å, all at 3.95 Å and half at 6.49 Å", "energy_meV_per_magnetic_atom": 5.2}]}, "structure": {"cell": {"a": 13.295, "b": 7.337, "c": 7.889, "beta": 125.81}, "sites": [["Tl", "2a", 0, 0, 0], ["Tl", "2a", 0.2203, 0, 0.7255], ["Pu", "2a", 0.5561, 0, 0.4277], ["Pu", "2a", 0.5592, 0, 0.9296], ["Sb", "4b", 0.308, 0.252, 0.428], ["O", "2a", 0.2409, 0, 0.3781], ["O", "2a", 0.4946, 0, 0.0926], ["O", "2a", 0.6194, 0, 0.7625], ["O", "2a", 0.8743, 0, 0.499], ["O", "4b", 0.1774, 0.3111, 0.481], ["O", "4b", 0.1873, 0.2953, 0.1314], ["O", "4b", 0.4194, 0.1957, 0.727], ["O", "4b", 0.4371, 0.1883, 0.3797]], "relaxed_in": "r²SCAN", "starting_structure": "a calculated one from the Alexandria database"}, "ground_state": {"method": "r²SCAN", "program": "dft", "energy_above_hull_meV_per_atom": 135}, "notes_on_the_results": {"notes": ["By their coarse meshes of k-points, the list's energies can be several meV off.", "The crystal's relaxation began in space group Imma with 18 atoms in the primitive cell, and didn't keep that symmetry.", "The magnetic order is undecided, since the lowest states are too close to rank with confidence. One of them has opposed spins and no net moment, and the values are for another. The pairs that O bridges at over 140° are Pu–O–Pu at 3.93 Å (142°) and 3.95 Å (142°).", "This is the lowest state found from 24 collinear starts. The list's distances and energies, per Pu, are from rougher runs with fewer k-points, on one structure close to the final one. In the rougher runs, an opposed order at +0.9 meV per Pu has a gap in r²SCAN that is 0.07 eV wider than parallel spins'. The list leaves out further states, from +3.3 up.", "The states in the list of orders may have different fillings of the f orbitals, and much of their differences in energy may not be a coupling of the spins.", "Parallel spins gain 221 meV per Pu by a distortion that changes the crystal's symmetry, to which an opposed order led. Much of that gain may come from another filling of the f orbitals, and not from the atoms' moves."]}}